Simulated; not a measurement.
{"molecule": "Ni(CO)2(PMe3)", "what": "How dicarbonyl(trimethylphosphine)nickel ionises, takes up an electron and breaks into ions, in the gas", "formula": "C5H9NiO2P", "ligands": {"CO": "carbonyl", "PMe3": "trimethylphosphine"}, "about": "Each species is calculated as one molecule in vacuum, in its lowest form found. Molecules are chosen to fill series, and some have never been made.", "series": ["The ions of M(CO)2(PMe3), in the gas", "The ions of Ni(CO)2L (L neutral), in the gas", "The ions of Ni(CO)ₙ(PMe3), in the gas", "Ions by the loss of CO from M(CO)2(PMe3), in the gas", "Ions by the loss of CO from Ni(CO)2L (L neutral), in the gas", "Ions by the loss of CO from Ni(CO)ₙ(PMe3), in the gas", "Ions by the loss of PMe3 from M(CO)2(PMe3), in the gas", "Ions by the loss of L from Ni(CO)2L (L neutral), in the gas", "Ions by the loss of PMe3 from Ni(CO)ₙ(PMe3), in the gas"], "method": {"program": "PySCF 2.15.1, with density fitting. Our own code converges most of its orbitals, by direct minimisation, moves the atoms, and does some of its sums in a faster order.", "structures": "Relaxed in ωB97X-D3(BJ) and def2-TZVP (def2-SVP on C and H past 12 atoms), with core potentials beyond Kr, and with diffuse s and p functions for an anion. Differences of its forces gave the harmonic vibrations. Hirshfeld's charges and spins rest on spherical, spin-restricted Hartree–Fock atoms in their ground configurations, with fractional fillings.", "search": "A neutral's shapes, conformers and spins were searched with the learned potential OrbMol-v2, and then with DFT. Each ion was relaxed in its likely spins, first in def2-SVP, from the neutral's structure, from forms that the potential proposed and, with up to 8 atoms, from stretched and bent ones. It's the lowest form that any start reached, even if its bonds changed. Other isomers weren't searched for, and may lie lower.", "energies": "Differences of single points on those structures, with all electrons and scalar relativity (X2C), in x2c-TZVPPall with diffuse s, p and d functions (on H, x2c-TZVPall with a diffuse s). Each electronic state is the lowest found in ωB97X-D3(BJ), and the other methods start from it. Open shells are unrestricted, and so is a singlet where that was found to lower it. The main method is ωB97M-V, whose VV10 term is added after convergence, and B2GP-PLYP is a double hybrid. Each species has the spin that is lowest in ωB97M-V, unless all three other functionals put another lower. PBE0, and r²SCAN more so, tend to spread a hole or an extra electron too widely, which makes such ions too stable. An anion counts only if it holds its electron, in ωB97M-V and at its own structure, since the energy of one that doesn't depends on the basis.", "shared_terms": "Every method's value includes the same spin–orbit shift, from two-component X2C with Boettger's screening, in a split-valence basis, with 30% exact and 70% non-collinear Slater exchange, whose spin part is scaled where a transition metal's spin would otherwise change. In tests that scaling itself lowered a state by up to 0.14 eV (2% of an ionisation energy), and which states had it isn't recorded. The shift can also miss much of a degenerate level's lowering, which matters most in small radicals of heavy metals. Adiabatic values and thresholds are for 0 K, with the same unscaled zero-point energies. Vertical ones have none. An affinity is positive where the anion lies below the neutral.", "neutrals_whose_search_was_refined_in_PBE0-D3(BJ)_in_dft": ["Ni(CO)2(PMe3)", "CO", "Ni(CO)2", "PMe3"]}, "checks_against_measurements": ["On 24 measured vertical ionisation energies of transition metals' compounds (d⁰ and d¹⁰ halides and oxides, metallocenes and two carbonyls), ωB97M-V is off by a mean of 0.22 eV (2.3%), which passes the limit of 5% that was set beforehand, as do its trends. It had no case like this one, so this counts as unchecked.", "On 23 measured adiabatic ionisation energies of transition metals' compounds (small oxides, carbonyls, Cp compounds and three monofluorides), ωB97M-V is off by a mean of 0.22 eV (2.9%), which passes the limit of 5% that was set beforehand, as do its trends. It had no case like this one, so this counts as unchecked.", "On 36 measured adiabatic electron affinities of transition metals' compounds (mostly oxides and carbonyls, with only two halides), ωB97M-V is off by a mean of 0.20 eV (9.8%), which passes the limit of 12% that was set beforehand, as do its trends. It had no case like this one, so this counts as unchecked.", "On 14 measured vertical detachment energies (two thirds of them of metal halides' closed-shell anions), ωB97M-V is off by a mean of 0.13 eV (2.7%), but that is too few to judge. It gave no value for 1 more. Its mean signed error is -2.0%, and its largest is 0.22 eV. Its differences between related molecules are 17% off, and 5 of the 5 that are clearly not zero have the right sign. The other methods' mean errors are PBE0-D3(BJ) 11.1% on 14, r²SCAN-D4 15.0% on 14, B2GP-PLYP-D3(BJ) 5.4% on 14, CCSD(T) 1.2% on 14.", "On 16 measured thresholds of dissociative ionisation (of halomethanes, three hydrides and three carbonyls), ωB97M-V is off by a mean of 0.25 eV (2.1%), which passes the limit of 3% that was set beforehand, as do its trends. It had no case like this one, so this counts as unchecked.", "Vertical affinities and the other thresholds have no check of their own."], "check_of_the_search": "120 of these molecules, of up to 25 atoms, were drawn at random and calculated again from other starts, with twice the search. Of 63 main-group ones, 59 kept their ionisation energies and adiabatic affinity within 0.05 eV (about 0.5% of an ionisation energy), and in 1 a value changed by over 0.2 eV or only one search found the ion. Of 57 with a transition metal, 54 kept their ionisation energies and adiabatic affinity within 0.05 eV (about 0.5% of an ionisation energy), and in none a value changed by over 0.2 eV or only one search found the ion.", "check_in_a_second_code": "Psi4 1.11 repeated ωB97M-V's single points for 56 small molecules drawn at random, from its own first guess and with no search for the electronic state. Of 99 adiabatic ionisation energies and affinities, 88 agree within 0.02 eV (about 0.2% of an ionisation energy, or 1% of an affinity), and 9 differ by over 0.1 eV. In 8 of those Psi4's total energies are the higher, as they would be if it stopped in a higher state. The median difference is 0.3 meV. ", "doubts": ["Some of these results are doubtful; see the notes after them."], "ionisation": {"vertical_ionisation_energy": {"eV": {"ωB97M-V": 7.08, "PBE0-D3(BJ)": 7.15, "r²SCAN-D4": 7.56, "B2GP-PLYP-D3(BJ)": 8.83}, "agreement": "They agree on its sign, and span 1.75 eV (25% of ωB97M-V's).", "of_which_eV": {"spin–orbit": -0.02}}, "adiabatic_ionisation_energy": {"eV": {"ωB97M-V": 6.41, "PBE0-D3(BJ)": 6.56, "r²SCAN-D4": 7.2, "B2GP-PLYP-D3(BJ)": 8.33}, "agreement": "They agree on its sign, and span 1.92 eV (30% of ωB97M-V's).", "of_which_eV": {"zero-point": -0.01, "spin–orbit": 0.0}}, "the_ion's_relaxation_from_the_neutral's_structure_in_ωB97M-V_eV": -0.67, "the_orbital_that_is_emptied_in_ωB97M-V": {"percent_on": {"Ni 3d": 86, "Ni 4s": 5}, "rms_radius_Å": 1.0, "without_that_electron_it_is_a": "doublet"}}, "attachment": {"vertical_electron_affinity": {"eV": {"ωB97M-V": 0.09, "PBE0-D3(BJ)": 0.28, "r²SCAN-D4": 0.44, "B2GP-PLYP-D3(BJ)": -1.2}, "agreement": "They disagree on its sign, and span 1.64 eV (1822% of ωB97M-V's).", "of_which_eV": {"spin–orbit": 0.0}}, "adiabatic_electron_affinity": {"eV": {"ωB97M-V": 0.26, "PBE0-D3(BJ)": 0.47, "r²SCAN-D4": 0.69, "B2GP-PLYP-D3(BJ)": -0.86}, "agreement": "They disagree on its sign, and span 1.55 eV (596% of ωB97M-V's).", "of_which_eV": {"zero-point": 0.03, "spin–orbit": 0.0}}, "anion's_vertical_detachment_energy": {"eV": {"ωB97M-V": 0.41, "PBE0-D3(BJ)": 0.59, "r²SCAN-D4": 0.75, "B2GP-PLYP-D3(BJ)": -0.73}, "agreement": "They disagree on its sign, and span 1.48 eV (361% of ωB97M-V's).", "of_which_eV": {"spin–orbit": 0.0}}, "the_ion's_relaxation_from_the_neutral's_structure_in_ωB97M-V_eV": -0.14, "the_extra_electron's_orbital_in_the_relaxed_anion_in_ωB97M-V": {"percent_on": {"C 2p": 54, "O 2p": 18, "P 3p": 8, "beyond the free atoms' filled and partly filled shells": 17}, "rms_radius_Å": 2.5, "without_that_electron_it_is_a": "singlet"}}, "breaking": {"a_threshold_is": "The least energy that an electron has to bring, for two parts at rest in their lowest forms. An ion can appear later than that, since no barrier or rate of breaking is calculated, and attachment happens only at the molecule's resonances, which aren't calculated either. A negative threshold means that the step gives out energy. To break a bond into neutrals or an ion pair, an electron usually has to excite the molecule first, which can take several eV more than the energy given. Only the breaks that are listed were calculated, and another, such as one within a ligand or the loss of H2 or HX, may need less.", "breaks": [{"parts": [{"species": "Ni(CO)(PMe3)", "name": "carbonyl(trimethylphosphine)nickel", "spins": {"Ni(CO)(PMe3)": "singlet", "Ni(CO)(PMe3)⁺": "doublet"}, "in_ωB97M-V_eV": {"adiabatic ionisation energy": 5.88}, "notes": ["No form of Ni(CO)(PMe3)⁻ was found that holds its electron and lies less than 1 eV above Ni(CO)(PMe3), in ωB97X-D3(BJ) and without zero-point energy."]}, {"species": "CO", "name": "carbon monoxide", "spins": {"CO": "singlet", "CO⁺": "doublet"}, "in_ωB97M-V_eV": {"adiabatic ionisation energy": 14.21}, "notes": ["No form of CO⁻ was found that holds its electron and lies less than 1 eV above CO, in ωB97X-D3(BJ) and without zero-point energy."]}], "thresholds": [{"bond dissociation energy at 0 K": "Ni(CO)2(PMe3) → Ni(CO)(PMe3) + CO", "eV": {"ωB97M-V": 1.36, "PBE0-D3(BJ)": 1.58, "r²SCAN-D4": 1.92, "B2GP-PLYP-D3(BJ)": 1.81}, "agreement": "They agree on its sign, and span 0.56 eV (41% of ωB97M-V's).", "of_which_eV": {"zero-point": -0.08, "spin–orbit": 0.0}}, {"dissociative ionisation": "e⁻ + Ni(CO)2(PMe3) → Ni(CO)(PMe3)⁺ + CO + 2 e⁻", "eV": {"ωB97M-V": 7.24, "PBE0-D3(BJ)": 7.6, "r²SCAN-D4": 8.57, "B2GP-PLYP-D3(BJ)": 9.41}, "agreement": "They agree on its sign, and span 2.17 eV (30% of ωB97M-V's).", "of_which_eV": {"zero-point": -0.06, "spin–orbit": -0.01}, "dissociation_energy_of_Ni(CO)2(PMe3)⁺_into_these_in_ωB97M-V_eV": 0.83}, {"dissociative ionisation": "e⁻ + Ni(CO)2(PMe3) → Ni(CO)(PMe3) + CO⁺ + 2 e⁻", "eV": {"ωB97M-V": 15.57, "PBE0-D3(BJ)": 15.56, "r²SCAN-D4": 15.75, "B2GP-PLYP-D3(BJ)": 15.84}, "agreement": "They agree on its sign, and span 0.28 eV (2% of ωB97M-V's).", "of_which_eV": {"zero-point": -0.08, "spin–orbit": 0.0}, "dissociation_energy_of_Ni(CO)2(PMe3)⁺_into_these_in_ωB97M-V_eV": 9.16}]}, {"parts": [{"species": "Ni(CO)2", "name": "dicarbonylnickel", "spins": {"Ni(CO)2": "singlet", "Ni(CO)2⁺": "doublet", "Ni(CO)2⁻": "doublet"}, "in_ωB97M-V_eV": {"adiabatic ionisation energy": 7.22, "adiabatic electron affinity": 0.46}}, {"species": "PMe3", "name": "trimethylphosphine", "spins": {"PMe3": "singlet", "PMe3⁺": "doublet"}, "in_ωB97M-V_eV": {"adiabatic ionisation energy": 7.79}, "notes": ["No form of PMe3⁻ was found that holds its electron and lies less than 1 eV above PMe3, in ωB97X-D3(BJ) and without zero-point energy."]}], "thresholds": [{"bond dissociation energy at 0 K": "Ni(CO)2(PMe3) → Ni(CO)2 + PMe3", "eV": {"ωB97M-V": 1.47, "PBE0-D3(BJ)": 1.61, "r²SCAN-D4": 1.77, "B2GP-PLYP-D3(BJ)": 1.93}, "agreement": "They agree on its sign, and span 0.46 eV (31% of ωB97M-V's).", "of_which_eV": {"zero-point": -0.06, "spin–orbit": 0.0}}, {"dissociative ionisation": "e⁻ + Ni(CO)2(PMe3) → Ni(CO)2⁺ + PMe3 + 2 e⁻", "eV": {"ωB97M-V": 8.69, "PBE0-D3(BJ)": 9.11, "r²SCAN-D4": 10.08, "B2GP-PLYP-D3(BJ)": 10.92}, "agreement": "They agree on its sign, and span 2.23 eV (26% of ωB97M-V's).", "of_which_eV": {"zero-point": -0.05, "spin–orbit": -0.01}, "dissociation_energy_of_Ni(CO)2(PMe3)⁺_into_these_in_ωB97M-V_eV": 2.28}, {"dissociative ionisation": "e⁻ + Ni(CO)2(PMe3) → Ni(CO)2 + PMe3⁺ + 2 e⁻", "eV": {"ωB97M-V": 9.26, "PBE0-D3(BJ)": 9.18, "r²SCAN-D4": 9.28, "B2GP-PLYP-D3(BJ)": 9.61}, "agreement": "They agree on its sign, and span 0.43 eV (5% of ωB97M-V's).", "of_which_eV": {"zero-point": -0.07, "spin–orbit": 0.0}, "dissociation_energy_of_Ni(CO)2(PMe3)⁺_into_these_in_ωB97M-V_eV": 2.85}, {"dissociative attachment": "e⁻ + Ni(CO)2(PMe3) → Ni(CO)2⁻ + PMe3", "eV": {"ωB97M-V": 1.01, "PBE0-D3(BJ)": 0.93, "r²SCAN-D4": 0.99, "B2GP-PLYP-D3(BJ)": 3.23}, "agreement": "They agree on its sign, and span 2.30 eV (228% of ωB97M-V's).", "of_which_eV": {"zero-point": -0.08, "spin–orbit": 0.0}, "dissociation_energy_of_Ni(CO)2(PMe3)⁻_into_these_in_ωB97M-V_eV": 1.27}, {"ion pair": "e⁻ + Ni(CO)2(PMe3) → Ni(CO)2⁻ + PMe3⁺ + e⁻", "eV": {"ωB97M-V": 8.8, "PBE0-D3(BJ)": 8.51, "r²SCAN-D4": 8.51, "B2GP-PLYP-D3(BJ)": 10.91}, "agreement": "They agree on its sign, and span 2.40 eV (27% of ωB97M-V's).", "of_which_eV": {"zero-point": -0.09, "spin–orbit": 0.0}}]}], "notes": ["In ωB97M-V the lowest dissociative ionisation here is e⁻ + Ni(CO)2(PMe3) → Ni(CO)(PMe3)⁺ + CO + 2 e⁻, at 7.24 eV. It's the lowest in the other methods too."]}, "structures": [{"species": "Ni(CO)2(PMe3)", "spin": "singlet", "in_ωB97X-D3(BJ)": {"parts": [{"part": "Ni", "count": 1, "Hirshfeld_charge_e": -0.12}, {"part": "CO", "count": 2, "distances_Å": {"Ni–C": 1.785}, "Hirshfeld_charge_e": -0.06}, {"part": "PMe3", "count": 1, "distances_Å": {"Ni–P": 2.189}, "Hirshfeld_charge_e": 0.24}], "angles_degrees": {"C–Ni–C": [124], "C–Ni–P": [117, 118]}, "zero_point_energy_eV": 3.565, "atoms_Å": "Ni 0.000 0.000 0.000; C -0.597 -0.321 -1.651; O -0.976 -0.527 -2.712; C 0.133 1.624 0.726; O 0.227 2.667 1.190; C 2.507 -1.880 1.158; P 0.692 -1.690 1.206; C 0.127 -3.372 0.776; C 0.363 -1.642 3.001; H 2.840 -2.731 1.773; H 2.831 -2.036 0.119; H 2.979 -0.958 1.528; H 0.392 -3.583 -0.271; H 0.575 -4.138 1.428; H -0.968 -3.420 0.862; H 0.791 -0.719 3.420; H -0.723 -1.619 3.172; H 0.792 -2.513 3.520"}}, {"species": "Ni(CO)2(PMe3)⁺", "spin": "doublet", "⟨S²⟩_in_ωB97M-V": 0.76, "starts_relaxed": {"by the learned potential": 22, "by DFT": 3}, "in_ωB97X-D3(BJ)": {"parts": [{"part": "Ni", "count": 1, "Hirshfeld_charge_e": 0.13, "Hirshfeld_spin": 0.9}, {"part": "CO", "count": 1, "distances_Å": {"Ni–C": 1.927}, "Hirshfeld_charge_e": 0.18, "Hirshfeld_spin": 0.02}, {"part": "CO", "count": 1, "distances_Å": {"Ni–C": 1.941}, "Hirshfeld_charge_e": 0.21, "Hirshfeld_spin": 0.03}, {"part": "PMe3", "count": 1, "distances_Å": {"Ni–P": 2.284}, "Hirshfeld_charge_e": 0.49, "Hirshfeld_spin": 0.04}], "angles_degrees": {"C–Ni–C": [102], "C–Ni–P": [103, 155]}, "zero_point_energy_eV": 3.56, "atoms_Å": "Ni 0.000 0.000 0.000; C -0.936 0.892 1.428; O -1.456 1.336 2.322; C -0.223 1.243 -1.474; O -0.357 1.967 -2.321; C 2.520 -2.204 0.768; P 0.743 -1.921 0.986; C -0.057 -3.414 0.341; C 0.475 -1.983 2.777; H 2.821 -3.142 1.260; H 2.762 -2.269 -0.302; H 3.089 -1.371 1.206; H 0.132 -3.506 -0.738; H 0.335 -4.308 0.850; H -1.143 -3.358 0.503; H 0.995 -1.144 3.264; H -0.600 -1.909 2.999; H 0.859 -2.927 3.191"}}, {"species": "Ni(CO)2(PMe3)⁻", "spin": "doublet", "⟨S²⟩_in_ωB97M-V": 0.78, "starts_relaxed": {"by the learned potential": 22, "by DFT": 3}, "in_ωB97X-D3(BJ)": {"parts": [{"part": "Ni", "count": 1, "Hirshfeld_charge_e": -0.28, "Hirshfeld_spin": 0.14}, {"part": "CO", "count": 2, "distances_Å": {"Ni–C": 1.761}, "Hirshfeld_charge_e": -0.33, "Hirshfeld_spin": 0.34}, {"part": "PMe3", "count": 1, "distances_Å": {"Ni–P": 2.12}, "Hirshfeld_charge_e": -0.05, "Hirshfeld_spin": 0.18}], "angles_degrees": {"C–Ni–C": [130], "C–Ni–P": [115]}, "zero_point_energy_eV": 3.532, "atoms_Å": "Ni 0.000 0.000 0.000; C -0.393 0.800 1.519; O -0.632 1.299 2.552; C -0.481 0.394 -1.647; O -0.782 0.623 -2.756; C 3.042 -1.516 -0.204; P 1.250 -1.701 0.193; C 1.407 -2.509 1.840; C 0.895 -3.190 -0.834; H 3.134 -1.164 -1.243; H 3.467 -0.739 0.449; H 3.610 -2.455 -0.080; H 2.102 -3.367 1.834; H 0.411 -2.844 2.164; H 1.758 -1.758 2.565; H 0.900 -2.891 -1.893; H -0.117 -3.549 -0.594; H 1.623 -4.004 -0.676"}}], "notes_on_the_results": {"doubts": ["ωB97M-V lies 0.42 eV outside the other functionals' range for e⁻ + Ni(CO)2(PMe3) → Ni(CO)2⁺ + PMe3 + 2 e⁻ (and over 0.3 eV for 1 more threshold), so the main value is unsure. In smaller compounds of transition metals where it did so, CCSD(T) usually lay towards the others.", "The double hybrid lies 2.22 eV outside the other functionals' range for e⁻ + Ni(CO)2(PMe3) → Ni(CO)2⁻ + PMe3 (and over 0.6 eV for the adiabatic electron affinity, the adiabatic ionisation energy, the anion's vertical detachment energy, the vertical ionisation energy, the vertical electron affinity and 3 more thresholds). Either side may be wrong, as where one determinant describes a species badly.", "In the reference determinant of B2GP-PLYP-D3(BJ), Ni(CO)2(PMe3)⁻ is a mixture of spins (⟨S²⟩ is 1.21, against 0.75 for a pure doublet), which makes B2GP-PLYP-D3(BJ) less sure.", "In the reference determinant of B2GP-PLYP-D3(BJ), Ni(CO)2⁻ is a mixture of spins (⟨S²⟩ is 1.35, against 0.75 for a pure doublet), which makes B2GP-PLYP-D3(BJ) less sure.", "In the reference determinant of B2GP-PLYP-D3(BJ), Ni(CO)2(PMe3)⁻ at the neutral's structure is a mixture of spins (⟨S²⟩ is 1.24, against 0.75 for a pure doublet), which makes B2GP-PLYP-D3(BJ) less sure."]}, "run_times": ["ωB97X-D3(BJ) relaxations of a neutral species, with its vibrations, and its single points in four functionals and with spin–orbit coupling, and its ions at that structure, its Hartree–Fock orbitals and its dipole in small fields, in PySCF, 2 runs (16 to 18 atoms): 842 to 1,074 s each on 8 vCPUs (AMD EPYC).", "search over the ions' shapes, conformers and spins, with the learned potential OrbMol-v2, 4 runs (5 to 18 atoms): 16 to 83 s each on 4 vCPUs (AMD EPYC).", "ωB97X-D3(BJ) relaxations of a cation, with its vibrations, and its single points in four functionals and with spin–orbit coupling, in PySCF, 2 runs (16 to 18 atoms): 1,299 to 2,387 s each on 8 vCPUs (AMD EPYC, Intel Xeon).", "ωB97X-D3(BJ) relaxations of an anion, with its vibrations, and its single points in four functionals and with spin–orbit coupling, in PySCF (18 atoms): 2,857 s on 8 vCPUs (AMD EPYC).", "search over shapes, conformers and spins, with the learned potential OrbMol-v2 (16 atoms): 30 s on 4 vCPUs (AMD EPYC).", "ωB97X-D3(BJ) relaxations of an anion, in PySCF (16 atoms): 812 s on 8 vCPUs (AMD EPYC).", "ωB97X-D3(BJ) relaxations of a neutral species, with its vibrations, and its single points in four functionals and with spin–orbit coupling, and its ions at that structure, its Hartree–Fock orbitals and its dipole in small fields, in PySCF, 3 runs (2 to 13 atoms): 21 to 325 s each on 4 vCPUs (AMD EPYC).", "ωB97X-D3(BJ) relaxations of a cation, with its vibrations, and its single points in four functionals and with spin–orbit coupling, in PySCF, 3 runs (2 to 13 atoms): 26 to 322 s each on 4 vCPUs (AMD EPYC).", "ωB97X-D3(BJ) relaxations of an anion, in PySCF, 2 runs (2 to 13 atoms): 14 to 48 s each on 4 vCPUs (AMD EPYC).", "ωB97X-D3(BJ) relaxations of an anion, with its vibrations, and its single points in four functionals and with spin–orbit coupling, in PySCF (5 atoms): 874 s on 4 vCPUs (AMD EPYC)."]}